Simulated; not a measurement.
{"formula": "Ca3Mn2CmO8", "space_group": "P4mm", "property": "plasma frequency and Fermi velocity", "method": {"name": "r²SCAN+U (U = 1.7 eV on Mn)", "program": "The DFT code and BoltzTraP2 26.3.1", "known_error": "In our tests on 28 metals, its plasma frequencies missed the measured ones by 13% in the median and were mostly too high, most of all in the magnets Fe and FeSn, at 1.7 and 2.6 times the measured."}, "notes": ["BoltzTraP2 interpolated the bands from 300 irreducible k-points. The sums over the Fermi surface are at 300 K, without spin–orbit coupling. The plasma frequency is Drude's, unscreened. All electrons are taken to have one mean free path λ, which isn't calculated. Correlations that make electrons heavier are left out.", "In reality an actinide's 5f bands are much changed by spin–orbit coupling and by correlation, which are left out, so these figures are only a rough guide wherever those bands reach the Fermi level.", "These figures depend on the U, and this method can leave a real Mott insulator metallic.", "These are the figures of the magnetic order that is given, and can change much with that order.", "The remaining notes are on the crystal's structure and ground state.", "Nearly all the compounds of Cm from which the hull is built are copies of like elements' compounds, so a missing competing phase is likelier than usual.", "r²SCAN+U can choose the wrong magnetic order, or give one to a crystal that really has none."], "caution": "Some of these results are doubtful; see the notes after them.", "structure": {"cell": {"a": 3.795, "c": 11.766}, "sites": [["Ca", "1a", 0, 0, 0], ["Ca", "1a", 0, 0, 0.2754], ["Ca", "1b", 0.5, 0.5, 0.4851], ["Mn", "1a", 0, 0, 0.6297], ["Mn", "1b", 0.5, 0.5, 0.1367], ["Cm", "1b", 0.5, 0.5, 0.7783], ["O", "1a", 0, 0, 0.4692], ["O", "1a", 0, 0, 0.8027], ["O", "1b", 0.5, 0.5, 0.2985], ["O", "1b", 0.5, 0.5, 0.9666], ["O", "2c", 0.5, 0, 0.1336], ["O", "2c", 0.5, 0, 0.6389]], "relaxed_in": "r²SCAN+U (U = 1.7 eV on Mn)", "starting_structure": "a guess, made by putting other elements into another crystal's structure, with its cell estimated from like compounds, by learned potentials and a fit to DFT's volumes"}, "values": {"plasma_frequency_eV": 2.59, "rms_fermi_velocity_1e5_m_per_s": 7.41, "resistivity_times_mean_free_path_1e-16_ohm_m2": 58.1, "lowest_plasma_frequency_eV": 0.19, "highest_plasma_frequency_eV": 3.17, "resistivity_times_mean_free_path_along_best_axis_1e-16_ohm_m2": 38.9, "resistivity_times_mean_free_path_along_worst_axis_1e-16_ohm_m2": null, "spin_polarisation_of_current_percent": 100}, "ground_state": {"method": "r²SCAN+U", "program": "dft", "energy_above_hull_meV_per_atom": 27, "magnetic_order": "ferrimagnetic", "kind_of_order_is_decided_in_this_method": false}, "notes_on_the_results": {"notes": ["The plasma frequency is 3.17 eV in the ab plane and 0.19 along c, with a root mean square of 2.59.", "The resistivity times λ is 38.9 × 10⁻¹⁶ Ω m² in the ab plane and 3700 along c, with a harmonic mean of 58.1. A product of over 999 isn't given as a value, since it is only rough, and the k-mesh's noise can make it far too low.", "The mean plasma frequency is 2.59 eV for the spin of the positive moments and 0.00 eV for the spin of the negative moments, which add in squares. In these sums the two spins have 0.06 and 0.00 states per eV and atom. With one relaxation time, the current's spin polarisation is 100%, in favour of the spin of the positive moments.", "A plasma frequency under 0.2 eV may be mostly the k-mesh's noise.", "The remaining notes are on the crystal's structure and ground state.", "The magnetic order is undecided, since the lowest states are too close to rank with confidence.", "The Mn ions lie on a symmetry axis and, by a rough count from the net moment, may have their d level partly filled, and no run started from a Jahn–Teller distortion that alternates from ion to ion. So r²SCAN+U could have missed a gap that needs such a distortion, or an order of the orbitals or charges.", "The crystal comes out as a metal with its U, which suits insulators: a U favours moments, and an order of charges or orbitals that would open a gap can be missed."]}, "run_times": {"this_property": ["r²SCAN+U single point with band energies, 5 runs (14 atoms, 648 k-points, spin-polarised): from 71 s (bands at 126 k-points) to 2.8 min (bands at 300 k-points) on 16 vCPUs, summing to 9.2 min.", "BoltzTraP2, band interpolation and Boltzmann transport, 3 runs (14 atoms, 4 bands): from 4 s (56 irreducible k-points) to 5 s (300 irreducible k-points) on 4 vCPUs (AMD EPYC), summing to 13 s.", "Together these used 2.5 vCPU-hours."]}}